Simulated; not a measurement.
{"formula": "Cu6SnWS8", "space_group": "F-43m", "property": "surface energy and band edges", "of": {"face": "(1 0 0)", "terminations": ["Cu (out of Cu2Sn), with 4 S at 1.39 Å beneath it as cut", "CuSn (out of Cu2Sn), with 4 S at 1.39 Å beneath it as cut"]}, "method": {"name": "r²SCAN on a slab", "program": "dft"}, "notes": ["The cut shares one plane's atoms unevenly between the two sides, and a face that ends in a whole plane can have very different values.", "The slab's two sides differ, so its energy and stress are their means, and any pair of numbers is in the order of the terminations.", "The slab is bare and stoichiometric. A learned potential (PET-OMat) chose its cut.", "The values leave out spin–orbit coupling.", "The remaining notes are on the crystal's structure and ground state.", "r²SCAN puts Cu's and Ag's filled d levels too high, so such a compound's gap is typically 0.6 to 1.1 eV too narrow, and can close."], "caution": "Some of these results are doubtful; see the notes after them.", "values": {"mean_surface_energy_J_per_m2": null, "ionisation_energy_eV": null, "electron_affinity_eV": null}, "structure": {"cell": {"a": 10.808}, "sites": [["Cu", "24f", 0.2515, 0, 0], ["Sn", "4c", 0.25, 0.25, 0.25], ["W", "4a", 0, 0, 0], ["S", "16e", 0.3803, 0.3803, 0.3803], ["S", "16e", 0.8795, 0.8795, 0.8795]], "relaxed_in": "r²SCAN", "starting_structure": "a calculated one from the Materials Cloud three-dimensional crystals database, as copied in the data set Massive Atomic Diversity", "slab": {"atoms": 48, "thickness_A": 16.2, "surface_cell": {"a": 7.64, "b": 7.64, "gamma": 90.0}}}, "ground_state": {"method": "r²SCAN", "program": "dft", "energy_above_hull_meV_per_atom": 0, "magnetic_order": "none"}, "notes_on_the_results": {"notes": ["As cut, the slab has an electric field inside, from a polar cut or from charge that passes between its sides, and it wasn't relaxed. Another termination of this face needn't have one. Such a field tilts a slab's levels, and makes its energy depend on its thickness. So its figures are unreliable, and none is given as a value.", "The cut breaks 6.8 Cu–S (2.32 Å) and 3.4 Sn–S (2.44 Å) bonds per nm², besides 3.4 Cu–W (2.72 Å) contacts, for the two new faces together.", "The remaining notes are on the crystal's structure and ground state.", "Learned potentials relaxed some other structures of this formula and put them higher, and DFT didn't calculate them, so one may still be lower."], "on_the_method": {"known_error": "None applies, since it gives no value."}}, "run_times": {"this_property": ["The learned potential PET-OMat, first guess at the structure, which DFT may not use (16 atoms): 10 s on 4 vCPUs (AMD EPYC).", "The learned potential PET-OMat, screening and relaxations of candidate slabs, 5 runs (at most 128 atoms): from 75 s (1 face) to 5.2 min (7 faces) on 16 vCPUs, summing to 17 min.", "r²SCAN relaxation in a fixed cell, 2 runs (9 k-points, cell with vacuum, 5 steps): 72 s (48 atoms) and 2.7 min (80 atoms) on 16 vCPUs (Intel Xeon).", "r²SCAN single point, 19 runs: from 14 s (48 atoms, 6 k-points, cell with vacuum) to 16 min (128 atoms, 32 k-points, cell with vacuum) on 16 vCPUs, summing to 66 min.", "r²SCAN single point, 5 runs (16 atoms): from 43 s (96 k-points) to 2.5 min (176 k-points) on 4 vCPUs (Intel Xeon), summing to 7.1 min.", "r²SCAN single point with band energies (80 atoms, 12 k-points, bands at 14 k-points, cell with vacuum): 4.8 min on 16 vCPUs (Intel Xeon).", "r²SCAN single point with band energies (16 atoms, 4×4×4 k-mesh, bands at 1 k-point): 16 s on 4 vCPUs (Intel Xeon).", "HSE06 single point, 2 runs: 30 s (16 atoms, 4×4×4 k-mesh) and 3.4 min (48 atoms, 6 k-points, cell with vacuum) on 16 vCPUs.", "Together these used 26 vCPU-hours.", "These runs were for 7 cuts of its faces together."]}}